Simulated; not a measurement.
{"formula": "KF", "space_group": "Fm-3m", "property": "phonon spectrum", "method": {"name": "harmonic phonons by finite displacements in r²SCAN", "program": "Our DFT code for the forces and phonopy 4.13 for the interpolation, with our own scripts for the force constants and sums", "known_error": "In our tests of r²SCAN on insulators without moments, the highest optical frequency at Γ, without any longitudinal shift, was typically 1.3% from the measured one (91 crystals) and the entropy at 298 K 1.2% (62), with nine in ten within about 6 and 4%, but one soft polar mode was 30% too low."}, "notes": ["The force constants are from frozen waves at 16 distinct wavevectors, on a superlattice that is at least 22 Å across.", "The LO–TO splitting is from Born charges and ε∞ found by perturbation theory in our DFT code with r²SCAN.", "The optical frequencies at Γ are without the shift of the longitudinal modes.", "The sums over the modes are given whether or not the crystal survives to each temperature, and leave out anharmonicity and thermal expansion.", "An instability between the calculated wavevectors could be missed, as could a weak one to a uniform strain.", "The Debye temperature is that of a Debye spectrum with the same mean frequency, and can lie far from the usual one, which rests on the sound waves.", "The dispersion's lines are in the reciprocal axes of the conventional cell, and run from Γ up to the wave that doubles the primitive cell. A point with * is interpolated, which is least sure for the lowest branches, and can make a real mode imaginary. At ζ = 0 the longitudinal modes have their shift for that direction.", "The remaining notes are on the crystal's structure and ground state.", "The gap of a halide in r²SCAN is typically 25 to 35% too narrow, by our tests."], "caution": "The crystal's structure or ground state is in some doubt; see the notes after the results.", "values": {"has_imaginary_modes": false, "highest_frequency_cm-1": 324, "optical_frequencies_at_gamma_cm-1": [193, 193, 193], "highest_longitudinal_frequency_at_gamma_cm-1": 324, "frequencies_at_zone_boundary_cm-1": {"X": [85, 85, 167, 200, 200, 210], "L": [119, 119, 177, 177, 197, 261]}, "dispersion_cm-1": {"(ζ, 0, 0)": {"ζ = 0": [0, 0, 0, 193, 193, 324], "ζ = 1/4*": [33, 33, 83, 195, 195, 309], "ζ = 1/2*": [61, 61, 147, 197, 197, 266], "ζ = 3/4*": [79, 79, 177, 199, 199, 219], "ζ = 1": [85, 85, 167, 200, 200, 210]}, "(ζ, ζ, 0)": {"ζ = 0": [0, 0, 0, 193, 193, 324], "ζ = 1/4*": [50, 73, 100, 186, 196, 306], "ζ = 1/2*": [104, 118, 166, 176, 201, 255], "ζ = 3/4*": [104, 144, 149, 191, 207, 213], "ζ = 1": [85, 85, 167, 200, 200, 210]}, "(ζ, ζ, ζ)": {"ζ = 0": [0, 0, 0, 193, 193, 324], "ζ = 1/8*": [42, 42, 61, 192, 192, 319], "ζ = 1/4*": [79, 79, 119, 188, 188, 304], "ζ = 3/8*": [107, 107, 170, 181, 181, 279], "ζ = 1/2": [119, 119, 177, 177, 197, 261]}}, "density_of_states": {"bin_width_cm-1": 20, "percent_of_modes": [0, 0, 2, 3, 8, 13, 9, 6, 11, 26, 9, 4, 4, 3, 2, 1, 0]}, "mean_frequency_cm-1": 166, "mean_frequency_by_element_cm-1": {"K": 140, "F": 192}, "debye_temperature_of_the_mean_frequency_K": 318, "widest_gap_cm-1": 0, "zero_point_energy_meV_per_atom": 30.9, "vibrational_free_energy_meV_per_atom": {"50 K": 30, "100 K": 27, "200 K": 9, "298 K": -20, "600 K": -152, "1000 K": -387}, "vibrational_entropy_J_per_K_mol_atoms": {"50 K": 2.7, "100 K": 10.4, "200 K": 23.8, "298 K": 32.9, "600 K": 49.8, "1000 K": 62.4}, "isochoric_heat_capacity_J_per_K_mol_atoms": {"50 K": 6.5, "100 K": 15.8, "200 K": 22.0, "298 K": 23.5, "600 K": 24.6, "1000 K": 24.8}, "isochoric_specific_heat_at_298_K_J_per_g_K": 0.81, "mean_on_site_force_constant_N_per_m": {"K": 51, "F": 44}, "rms_displacement_along_one_axis_at_298_K_Å": {"K": 0.125, "F": 0.132}, "rms_displacement_along_one_axis_at_0_K_Å": {"K": 0.06, "F": 0.072}}, "measured": ["The measured heat capacity is 24.5 J/(K·mol of atoms), at 300 K (quoted by Nath et al., arXiv:1603.06924, 2016).", "The measured standard entropy is 33.3 J/(K·mol of atoms), at 298 K (quoted by the CRC Handbook of Chemistry and Physics, 2000).", "The measured highest infrared-active phonon that isn't an LO mode is 191 cm⁻¹, by far-infrared transmission, on a film (Fuller, thesis, 1965).", "A measured heat capacity is at constant pressure, and so tends to lie above one at constant volume. It also includes any share of the spins and of the conduction electrons.", "A measured entropy includes any share of the spins and of the conduction electrons, and what expansion adds, which a value at a fixed volume leaves out.", "A measured frequency includes anharmonicity, which a harmonic one leaves out, and a mode that the measurement doesn't see can lie higher.", "Measured: Debye temperature 336 K (cubic).", "Measured: Debye temperature 336 K (from elastic constants at 4.2 K).", "Measured: heat capacity 50 J/(mol K) (298 K).", "Measured: heat capacity 49.04 J/(mol K) (298 K).", "Measured: heat capacity 49 J/(mol K) (300 K).", "Measured: highest zone-centre phonon 185.8 cm⁻¹.", "Measured: standard entropy 66.6 J/(mol K) (298 K).", "Measured: standard entropy 66.57 J/(mol K) (298 K).", "Measured: standard entropy 66.5 J/(mol K), or 33.2 J/(K·mol of atoms) (NaCl type, 298 K).", "Measured: zone-centre LO phonon 326 cm⁻¹ (cubic).", "Measured: zone-centre LO phonon 334 cm⁻¹ (rock salt)."], "structure": {"cell": {"a": 5.318}, "sites": [["K", "4a", 0, 0, 0], ["F", "4b", 0.5, 0.5, 0.5]], "relaxed_in": "r²SCAN", "starting_structure": "a measured one from the Crystallography Open Database"}, "ground_state": {"method": "r²SCAN", "program": "our DFT code", "energy_above_hull_meV_per_atom": 0, "magnetic_order": "none"}, "notes_on_the_results": {"notes": ["The zone's boundary is listed only where a wave doubles the cell. The softest mode there has 68% of its kinetic energy on K and 32% on F, and moves the atoms mostly across the wavevector.", "The spectrum has no gap wider than 6 cm⁻¹.", "The remaining notes are on the crystal's structure and ground state.", "Only estimates put some other structures of this formula higher, so one may still be lower. They rest partly on a stored DFT result in ABINIT's r²SCAN, shifted by a fit to the scale of our DFT code's r²SCAN, and partly on a structure that a learned potential relaxed, and DFT didn't."]}, "run_times": {"this_property": ["Our DFT code, r²SCAN single point, 28 runs: from 5 s (2 atoms, 6×6×6 k-mesh) to 14 s (12 atoms, 36 k-points) on 4 vCPUs (AMD EPYC), summing to 5.0 min.", "Our DFT code, r²SCAN DFPT permittivity and Born charges with their ground state (2 atoms, 6×6×6 k-mesh, further k-points of its own for the field's response): 6 s on 4 vCPUs (AMD EPYC).", "phonopy, phonon spectrum and thermal properties from given force constants (2 atoms): 2 s on 4 vCPUs (Intel Xeon).", "phonopy, phonon density of states from given force constants (2 atoms): 4 s on 4 vCPUs (Intel Xeon).", "phonopy, phonon dispersion from given force constants (2 atoms): 1 s on 4 vCPUs (Intel Xeon).", "Together these used 21 vCPU-minutes."]}}